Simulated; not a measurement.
{"material": "ScAs on AlAs(110)", "family": "semiconductors under one contact", "design": {"semiconductor": "AlAs", "face": "(110)", "contact": "ScAs"}, "name": "ScAs on AlAs(110)", "semiconductor": "AlAs", "semiconductor_face": "(110)", "contact": "ScAs", "contact_structure": "rock salt", "contact_space_group": "Fm-3m", "spin": "none, so any magnetic order is left out", "terminating_element": null, "segregated_element": null, "method": "Periodic cells of alternating semiconductor and contact, each with two interfaces and its own orientation of the contact, which takes the strain. The learned potential PET-MAD chose each cell's endings and arrangement. Our DFT code then relaxed all but the semiconductor's middle in r²SCAN (PAW, 480 eV). A barrier joins r²SCAN's Fermi level to the bulk's HSE06 band edges through the electrostatic potential in that middle, with spin–orbit coupling in the valence edge. It and the interface energy are means of the cell's two interfaces. The interface energy is against the bulk semiconductor and the strained contact, whose strain energy is the learned potential's, at the chemical potentials given, which are in the middle of any range that is left free, and against the pure element for any added atoms. That with no reservoir has each cell at the potentials that favour it least, of those that the two crystals allow. A relaxation has settled once its forces are under 0.12 eV/Å and the next step promises under 0.03 eV, or once they are under 0.35 eV/Å and two steps have gained under 0.03 eV.", "check_against_measurements": {"summary": "The calculated electron barriers were compared with 84 published values, for cleanly laid metals and a few silicides on 16 semiconductors, and their difference between two semiconductors under one contact was 0.42 eV off (root mean square), or 0.38 eV without two partly finished cases. Diamond, SiC, GaN and ZnO were then set aside, as their barriers had been 0.6 to 1.2 eV off in separate checks of changing the contact, and on the other eleven it was 0.30 eV off, against 0.58 eV for predicting none, with barriers that were 0.16 eV too low on average, and nearly 0.4 eV on ZnS, ZnTe and CdTe. The difference between two contacts on one III–V crystal was worse than predicting none, and so was that between two nitrides or other such compounds on Si or Ge. On Ge, counting a later comparison, six of the seven contacts that were calculated under 0.35 eV measure 0.49 to 0.60. The ordered alloys, InAs, GaSb, AlSb, AlP, BP, BAs, BeTe, CdSe, the polar faces of CdS, compound contacts on any of these but Si and Ge, hole barriers, interface energies and the effect of changing the face are unchecked.", "properties": {"electron barrier": {"bar": "missed, with an error in a change of 0.42 eV, against a bar of 0.40 and 1.50 for predicting no change, once two partly finished cases are counted", "least_change_taken_as_resolved": "0.45 eV"}}, "failed": {"a barrier's change between two contacts on one III–V crystal": "an error in a change of 0.22 eV, against a bar of 0.40 and 0.17 for predicting no change", "a barrier's change between two nitrides or other such compounds on Si or Ge": "an error in a change of 0.36 eV, against a bar of 0.40 and 0.26 for predicting no change"}}, "notes": ["arsenic's chemical potential is against its layers as r²SCAN relaxed them, which lie much further apart than in grey arsenic", "every interface is clean and at 0 K; the search lets the outer 3 to 4 Å of each crystal mix, which for a reactive metal can take up most or all of the contact, as that may be only 11 Å thick", "the search is short and can miss the lowest arrangement, and the barriers have no image lowering or band bending", "the k-mesh is shifted to leave out the zone's centre, so states at a band's very edge aren't sampled; a negative barrier means that the Fermi level lies in the band, and its size is rough", "VASP supplied the band edges' small steps from the k-mesh to the true extrema, and the spin–orbit shift"], "electron_barrier_eV": 1.2, "hole_barrier_eV": 0.8, "hse06_band_gap_eV": 1.99, "interface_energy_J_per_m2": 0.73, "interface_energy_with_no_reservoir_J_per_m2": 0.73, "values_are": "means over the cells", "cells_without_a_result": 0, "barrier_standard_error_eV": 0.1, "barrier_standard_error_is": "from the 0.14 eV by which such a contact's cells usually scatter", "chemical_potentials_against_the_elements_eV": {"Al": -0.63, "As": -0.63, "Sc": -2.6}, "cells": [{"contact_face": "(110)", "contact_strains_percent": [3.7, 3.7], "area_angstrom2": 45.6, "formula": "Al26As40Sc14", "electron_barrier_eV": 1.14, "hole_barrier_eV": 0.86, "interface_energy_J_per_m2": 0.59, "k_mesh": [4, 4, 1], "largest_force_eV_per_angstrom": 0.018, "relaxation_settled": true, "thickest_mixed_layer_angstrom": 0.0, "contact_atoms": 27, "contact_atoms_over_3.6_angstrom_from_the_semiconductors": 18, "structure_from_the_learned_potential": {"lattice_angstrom": [[4.014, 5.676, 0.0], [-4.014, 5.676, 0.0], [-0.026, -0.008, 39.785]], "species": ["As", "As", "Sc", "Sc", "Sc", "Sc", "As", "As", "As", "As", "Al", "Al", "Al", "Al", "As", "As", "Al", "As", "Al", "As", "Al", "As", "Al", "As", "Al", "As", "Al", "As", "Al", "As", "Al", "As", "Al", "As", "Al", "As", "Al", "As", "Al", "As", "Al", "As", "Al", "As", "As", "As", "Al", "Al", "Al", "Al", "As", "As", "As", "As", "Al", "Al", "Al", "Al", "As", "As", "As", "As", "Sc", "Sc", "Sc", "Sc", "As", "As", "Sc", "Sc", "As", "As", "Sc", "Sc", "As", "As", "Sc", "Sc", "As", "As"], "cartesian_positions_angstrom": [[-1.998, 7.557, -14.083], [2.015, 7.557, -14.083], [-1.995, 4.735, -14.054], [2.019, 4.735, -14.054], [0.008, 7.589, -12.244], [0.008, 1.913, -12.244], [0.009, 10.345, -12.22], [0.009, 4.669, -12.22], [2.012, 7.177, -10.137], [-2.002, 7.177, -10.137], [0.006, 11.292, -9.987], [0.006, 5.616, -9.987], [2.009, 8.476, -8.067], [-2.005, 8.476, -8.066], [0.003, 4.219, -7.998], [0.002, 9.895, -7.998], [0.0, 0.0, -6.021], [-2.007, 7.095, -6.021], [0.0, 5.676, -6.021], [2.007, 7.095, -6.021], [2.007, 2.838, -4.014], [0.0, 9.934, -4.014], [2.007, 8.514, -4.014], [0.0, 4.257, -4.014], [0.0, 0.0, -2.007], [-2.007, 7.095, -2.007], [0.0, 5.676, -2.007], [2.007, 7.095, -2.007], [-2.007, 8.514, 0.0], [0.0, 9.934, 0.0], [-2.007, 2.838, 0.0], [0.0, 4.257, 0.0], [0.0, 0.0, 2.007], [-2.007, 7.095, 2.007], [0.0, 5.676, 2.007], [2.007, 7.095, 2.007], [2.007, 2.838, 4.014], [0.0, 9.934, 4.014], [-2.007, 2.838, 4.014], [0.0, 4.257, 4.014], [0.0, 0.0, 6.021], [-2.007, 7.095, 6.021], [0.0, 5.676, 6.021], [2.007, 7.095, 6.021], [-0.002, 9.927, 8.026], [-0.002, 4.251, 8.026], [-2.01, 8.508, 8.033], [2.004, 8.509, 8.033], [-0.005, 11.358, 10.02], [-0.005, 5.682, 10.02], [2.002, 7.096, 10.051], [-2.011, 7.096, 10.051], [-0.007, 4.228, 12.004], [-0.007, 9.904, 12.004], [-2.014, 8.487, 12.089], [1.999, 8.487, 12.089], [-0.009, 11.297, 13.998], [-0.009, 5.621, 13.998], [-2.015, 7.179, 14.153], [1.998, 7.179, 14.153], [-0.012, 10.342, 16.228], [-0.012, 4.666, 16.228], [-0.015, 7.589, 16.254], [-0.015, 1.912, 16.254], [-2.017, 4.728, 18.06], [1.997, 4.728, 18.06], [-2.021, 7.549, 18.096], [1.993, 7.549, 18.096], [-0.011, 7.55, 20.006], [-0.011, 1.874, 20.006], [-0.013, 10.387, 20.001], [-0.013, 4.71, 20.001], [-2.019, 4.712, 21.895], [1.995, 4.712, 21.895], [-2.021, 7.55, 21.898], [1.993, 7.55, 21.898], [-0.013, 7.549, 23.786], [-0.013, 1.873, 23.786], [-0.015, 10.385, 23.794], [-0.015, 4.709, 23.794]]}, "structure_relaxed_in_r2scan": {"lattice_angstrom": [[4.014, 5.676, 0.0], [-4.014, 5.676, 0.0], [-0.02, -0.011, 39.745]], "species": ["As", "As", "Sc", "Sc", "Sc", "Sc", "As", "As", "As", "As", "Al", "Al", "Al", "Al", "As", "As", "Al", "As", "Al", "As", "Al", "As", "Al", "As", "Al", "As", "Al", "As", "Al", "As", "Al", "As", "Al", "As", "Al", "As", "Al", "As", "Al", "As", "Al", "As", "Al", "As", "As", "As", "Al", "Al", "Al", "Al", "As", "As", "As", "As", "Al", "Al", "Al", "Al", "As", "As", "As", "As", "Sc", "Sc", "Sc", "Sc", "As", "As", "Sc", "Sc", "As", "As", "Sc", "Sc", "As", "As", "Sc", "Sc", "As", "As"], "cartesian_positions_angstrom": [[-2.0, 7.565, -14.065], [2.013, 7.565, -14.065], [-2.0, 4.739, -14.041], [2.014, 4.739, -14.041], [0.007, 7.618, -12.24], [0.006, 1.942, -12.24], [0.006, 10.35, -12.209], [0.006, 4.674, -12.209], [2.01, 7.16, -10.128], [-2.003, 7.16, -10.128], [0.004, 11.29, -9.976], [0.004, 5.614, -9.976], [2.009, 8.479, -8.066], [-2.005, 8.479, -8.066], [0.002, 4.22, -7.991], [0.002, 9.896, -7.991], [0.0, 0.0, -6.021], [-2.007, 7.095, -6.021], [0.0, 5.676, -6.021], [2.007, 7.095, -6.021], [2.007, 2.838, -4.014], [0.0, 9.934, -4.014], [2.007, 8.514, -4.014], [0.0, 4.257, -4.014], [0.0, 0.0, -2.007], [-2.007, 7.095, -2.007], [0.0, 5.676, -2.007], [2.007, 7.095, -2.007], [-2.007, 8.514, 0.0], [0.0, 9.934, 0.0], [-2.007, 2.838, 0.0], [0.0, 4.257, 0.0], [0.0, 0.0, 2.007], [-2.007, 7.095, 2.007], [0.0, 5.676, 2.007], [2.007, 7.095, 2.007], [2.007, 2.838, 4.014], [0.0, 9.934, 4.014], [-2.007, 2.838, 4.014], [0.0, 4.257, 4.014], [0.0, 0.0, 6.021], [-2.007, 7.095, 6.021], [0.0, 5.676, 6.021], [2.007, 7.095, 6.021], [-0.003, 9.93, 8.024], [-0.003, 4.254, 8.024], [-2.01, 8.508, 8.037], [2.004, 8.508, 8.037], [-0.005, 11.352, 10.024], [-0.005, 5.675, 10.024], [2.002, 7.093, 10.054], [-2.011, 7.093, 10.054], [-0.007, 4.223, 12.004], [-0.007, 9.899, 12.004], [-2.014, 8.485, 12.093], [2.0, 8.485, 12.093], [-0.009, 11.29, 13.991], [-0.009, 5.614, 13.991], [-2.016, 7.159, 14.149], [1.998, 7.159, 14.149], [-0.012, 10.347, 16.225], [-0.012, 4.671, 16.225], [-0.012, 7.615, 16.26], [-0.012, 1.939, 16.26], [-2.018, 4.733, 18.059], [1.995, 4.733, 18.059], [-2.019, 7.559, 18.085], [1.995, 7.559, 18.085], [-0.013, 7.557, 20.001], [-0.013, 1.88, 20.001], [-0.012, 10.391, 19.985], [-0.012, 4.715, 19.985], [-2.019, 4.718, 21.884], [1.995, 4.718, 21.884], [-2.02, 7.553, 21.884], [1.994, 7.553, 21.884], [-0.013, 7.554, 23.767], [-0.013, 1.878, 23.767], [-0.013, 10.389, 23.781], [-0.013, 4.713, 23.781]]}}, {"contact_face": "(100)", "contact_strains_percent": [3.7, -2.2], "area_angstrom2": 91.1, "formula": "Al52As88Sc36", "electron_barrier_eV": 1.26, "hole_barrier_eV": 0.74, "interface_energy_J_per_m2": 0.88, "k_mesh": [4, 2, 1], "largest_force_eV_per_angstrom": 0.016, "relaxation_settled": true, "thickest_mixed_layer_angstrom": 0.0, "contact_atoms": 72, "contact_atoms_over_3.6_angstrom_from_the_semiconductors": 56, "structure_from_the_learned_potential": {"lattice_angstrom": [[8.028, 0.0, 0.0], [0.0, 11.353, 0.0], [1.995, 1.862, 42.944]], "species": ["As", "As", "Sc", "Sc", "As", "As", "Sc", "Sc", "As", "As", "Sc", "Sc", "Sc", "Sc", "As", "As", "Sc", "Sc", "As", "As", "Sc", "Sc", "As", "As", "Al", "Al", "Al", "Al", "As", "As", "As", "As", "As", "As", "Al", "Al", "As", "As", "Al", "Al", "Al", "Al", "Al", "Al", "As", "As", "As", "As", "Al", "As", "Al", "As", "Al", "As", "Al", "As", "Al", "As", "Al", "As", "Al", "As", "Al", "As", "Al", "As", "Al", "As", "Al", "As", "Al", "As", "Al", "As", "Al", "As", "Al", "As", "Al", "As", "Al", "As", "Al", "As", "Al", "As", "Al", "As", "Al", "As", "Al", "As", "Al", "As", "Al", "As", "Al", "As", "Al", "As", "Al", "As", "Al", "As", "As", "As", "As", "As", "Al", "Al", "Al", "Al", "Al", "Al", "As", "As", "Al", "Al", "As", "As", "As", "As", "As", "As", "Al", "Al", "Al", "Al", "As", "As", "Sc", "Sc", "As", "As", "Sc", "Sc", "As", "As", "Sc", "Sc", "Sc", "Sc", "As", "As", "Sc", "Sc", "As", "As", "Sc", "Sc", "As", "As", "Sc", "Sc", "Sc", "Sc", "Sc", "Sc", "As", "As", "As", "As", "As", "As", "Sc", "Sc", "Sc", "Sc", "Sc", "Sc", "As", "As", "As", "As", "As", "As"], "cartesian_positions_angstrom": [[4.021, 1.516, -17.465], [8.035, 1.516, -17.465], [6.03, 10.935, -17.434], [2.016, 10.935, -17.434], [4.022, 9.039, -17.36], [0.008, 9.039, -17.36], [6.03, 3.406, -17.364], [2.016, 3.406, -17.364], [4.022, 5.298, -17.27], [0.008, 5.298, -17.27], [2.016, 7.189, -17.287], [6.03, 7.189, -17.287], [4.022, 1.411, -14.848], [0.008, 1.411, -14.848], [6.029, 11.011, -14.756], [2.015, 11.011, -14.756], [4.021, 9.175, -14.615], [8.034, 9.175, -14.615], [2.015, 3.27, -14.578], [6.028, 3.27, -14.578], [0.009, 5.27, -14.508], [4.022, 5.27, -14.508], [6.028, 7.202, -14.31], [2.014, 7.202, -14.31], [2.012, 3.184, -12.014], [6.026, 3.184, -12.014], [6.029, 8.347, -11.982], [2.015, 8.347, -11.982], [4.022, 9.753, -12.017], [0.008, 9.753, -12.017], [4.02, 4.532, -11.913], [0.006, 4.532, -11.913], [6.025, 1.419, -10.222], [2.011, 1.419, -10.222], [0.004, 11.331, -10.159], [4.018, 11.331, -10.159], [6.024, 7.065, -9.904], [2.01, 7.065, -9.904], [4.017, 5.705, -9.842], [0.003, 5.705, -9.842], [6.023, 2.763, -8.089], [2.009, 2.763, -8.089], [6.023, 8.58, -7.999], [2.01, 8.58, -7.999], [0.003, 10.0, -8.06], [4.017, 10.0, -8.06], [4.016, 4.174, -7.969], [0.003, 4.174, -7.969], [0.0, 0.0, -6.021], [6.021, 7.095, -6.021], [0.0, 5.676, -6.021], [6.021, 1.419, -6.021], [4.014, 0.0, -6.021], [2.007, 7.095, -6.021], [4.014, 5.676, -6.021], [2.007, 1.419, -6.021], [2.007, 2.838, -4.014], [0.0, 9.934, -4.014], [2.007, 8.514, -4.014], [0.0, 4.257, -4.014], [6.021, 2.838, -4.014], [4.014, 9.934, -4.014], [6.021, 8.514, -4.014], [4.014, 4.257, -4.014], [4.014, 5.676, -2.007], [2.007, 1.419, -2.007], [4.014, 0.0, -2.007], [2.007, 7.095, -2.007], [8.028, 5.676, -2.007], [6.021, 1.419, -2.007], [8.028, 0.0, -2.007], [6.021, 7.095, -2.007], [6.021, 8.514, 0.0], [4.014, 4.257, 0.0], [6.021, 2.838, 0.0], [4.014, 9.934, 0.0], [2.007, 8.514, 0.0], [0.0, 4.257, 0.0], [2.007, 2.838, 0.0], [0.0, 9.934, 0.0], [0.0, 0.0, 2.007], [6.021, 7.095, 2.007], [0.0, 5.676, 2.007], [6.021, 1.419, 2.007], [4.014, 0.0, 2.007], [2.007, 7.095, 2.007], [4.014, 5.676, 2.007], [2.007, 1.419, 2.007], [2.007, 2.838, 4.014], [0.0, 9.934, 4.014], [2.007, 8.514, 4.014], [0.0, 4.257, 4.014], [6.021, 2.838, 4.014], [4.014, 9.934, 4.014], [6.021, 8.514, 4.014], [4.014, 4.257, 4.014], [4.014, 5.676, 6.021], [2.007, 1.419, 6.021], [4.014, 0.0, 6.021], [2.007, 7.095, 6.021], [0.0, 5.676, 6.021], [6.021, 1.419, 6.021], [0.0, 0.0, 6.021], [6.021, 7.095, 6.021], [4.012, 4.173, 7.968], [-0.002, 4.173, 7.968], [-0.002, 9.997, 8.06], [4.012, 9.997, 8.06], [2.004, 8.577, 8.001], [6.018, 8.577, 8.001], [6.018, 2.762, 8.088], [2.005, 2.762, 8.088], [-0.007, 5.705, 9.841], [4.007, 5.705, 9.841], [6.014, 7.064, 9.907], [2.001, 7.064, 9.907], [-0.005, 11.324, 10.16], [4.009, 11.324, 10.16], [6.016, 1.412, 10.218], [2.003, 1.412, 10.218], [-0.005, 4.528, 11.908], [4.009, 4.528, 11.908], [-0.006, 9.749, 12.025], [4.008, 9.749, 12.025], [6.015, 8.34, 11.989], [2.002, 8.34, 11.989], [6.014, 3.179, 12.008], [2.0, 3.179, 12.008], [2.001, 7.18, 14.311], [6.015, 7.18, 14.311], [-0.004, 5.248, 14.502], [4.01, 5.248, 14.502], [2.001, 3.236, 14.562], [6.015, 3.236, 14.562], [4.007, 9.145, 14.621], [8.02, 9.145, 14.621], [6.016, 10.976, 14.77], [2.002, 10.976, 14.77], [-0.006, 1.378, 14.836], [4.008, 1.378, 14.836], [2.001, 7.165, 17.293], [6.015, 7.165, 17.293], [-0.006, 5.274, 17.262], [4.008, 5.274, 17.262], [6.015, 3.379, 17.335], [2.001, 3.379, 17.335], [-0.006, 9.01, 17.38], [4.008, 9.009, 17.38], [6.015, 10.901, 17.444], [2.001, 10.901, 17.444], [8.02, 1.484, 17.451], [4.006, 1.484, 17.451], [-0.004, 5.269, 20.067], [-0.004, 1.473, 20.129], [-0.004, 9.023, 20.127], [4.01, 5.269, 20.067], [4.01, 1.473, 20.129], [4.01, 9.023, 20.127], [6.016, 7.14, 20.078], [6.016, 3.385, 20.068], [6.016, 10.917, 20.148], [2.002, 7.14, 20.078], [2.002, 3.385, 20.068], [2.002, 10.917, 20.148], [6.018, 3.374, 22.786], [6.018, 10.916, 22.854], [6.018, 7.149, 22.857], [2.004, 3.374, 22.786], [2.004, 10.916, 22.854], [2.004, 7.149, 22.857], [4.01, 5.275, 22.831], [4.01, 1.468, 22.817], [4.01, 9.02, 22.887], [-0.004, 5.275, 22.831], [-0.004, 1.468, 22.817], [-0.003, 9.02, 22.887]]}, "structure_relaxed_in_r2scan": {"lattice_angstrom": [[8.028, 0.0, 0.0], [0.0, 11.353, 0.0], [1.996, 1.868, 42.945]], "species": ["As", "As", "Sc", "Sc", "As", "As", "Sc", "Sc", "As", "As", "Sc", "Sc", "Sc", "Sc", "As", "As", "Sc", "Sc", "As", "As", "Sc", "Sc", "As", "As", "Al", "Al", "Al", "Al", "As", "As", "As", "As", "As", "As", "Al", "Al", "As", "As", "Al", "Al", "Al", "Al", "Al", "Al", "As", "As", "As", "As", "Al", "As", "Al", "As", "Al", "As", "Al", "As", "Al", "As", "Al", "As", "Al", "As", "Al", "As", "Al", "As", "Al", "As", "Al", "As", "Al", "As", "Al", "As", "Al", "As", "Al", "As", "Al", "As", "Al", "As", "Al", "As", "Al", "As", "Al", "As", "Al", "As", "Al", "As", "Al", "As", "Al", "As", "Al", "As", "Al", "As", "Al", "As", "Al", "As", "As", "As", "As", "As", "Al", "Al", "Al", "Al", "Al", "Al", "As", "As", "Al", "Al", "As", "As", "As", "As", "As", "As", "Al", "Al", "Al", "Al", "As", "As", "Sc", "Sc", "As", "As", "Sc", "Sc", "As", "As", "Sc", "Sc", "Sc", "Sc", "As", "As", "Sc", "Sc", "As", "As", "Sc", "Sc", "As", "As", "Sc", "Sc", "Sc", "Sc", "Sc", "Sc", "As", "As", "As", "As", "As", "As", "Sc", "Sc", "Sc", "Sc", "Sc", "Sc", "As", "As", "As", "As", "As", "As"], "cartesian_positions_angstrom": [[4.02, 1.508, -17.472], [8.034, 1.508, -17.472], [6.027, 10.933, -17.42], [2.014, 10.933, -17.42], [4.02, 9.041, -17.364], [0.006, 9.041, -17.364], [6.027, 3.394, -17.377], [2.013, 3.394, -17.377], [4.02, 5.288, -17.281], [0.006, 5.288, -17.281], [2.013, 7.181, -17.282], [6.027, 7.181, -17.282], [4.02, 1.412, -14.867], [0.006, 1.412, -14.867], [6.027, 11.01, -14.742], [2.013, 11.01, -14.742], [4.02, 9.174, -14.625], [8.034, 9.174, -14.625], [2.013, 3.267, -14.588], [6.027, 3.267, -14.588], [0.006, 5.256, -14.509], [4.02, 5.256, -14.509], [6.027, 7.198, -14.317], [2.013, 7.198, -14.317], [2.011, 3.182, -12.007], [6.025, 3.182, -12.007], [6.026, 8.355, -11.988], [2.012, 8.355, -11.988], [4.019, 9.754, -12.009], [0.005, 9.754, -12.009], [4.018, 4.517, -11.899], [0.004, 4.517, -11.899], [6.024, 1.418, -10.223], [2.01, 1.418, -10.223], [0.003, 11.331, -10.143], [4.017, 11.331, -10.143], [6.024, 7.073, -9.911], [2.01, 7.073, -9.911], [4.017, 5.714, -9.836], [0.003, 5.714, -9.836], [6.023, 2.765, -8.088], [2.009, 2.765, -8.088], [6.023, 8.58, -8.001], [2.009, 8.58, -8.001], [0.002, 9.998, -8.054], [4.016, 9.998, -8.054], [4.016, 4.176, -7.966], [0.002, 4.176, -7.966], [0.0, 0.0, -6.021], [6.021, 7.095, -6.021], [0.0, 5.676, -6.021], [6.021, 1.419, -6.021], [4.014, 0.0, -6.021], [2.007, 7.095, -6.021], [4.014, 5.676, -6.021], [2.007, 1.419, -6.021], [2.007, 2.838, -4.014], [0.0, 9.934, -4.014], [2.007, 8.514, -4.014], [0.0, 4.257, -4.014], [6.021, 2.838, -4.014], [4.014, 9.934, -4.014], [6.021, 8.514, -4.014], [4.014, 4.257, -4.014], [4.014, 5.676, -2.007], [2.007, 1.419, -2.007], [4.014, 0.0, -2.007], [2.007, 7.095, -2.007], [8.028, 5.676, -2.007], [6.021, 1.419, -2.007], [8.028, 0.0, -2.007], [6.021, 7.095, -2.007], [6.021, 8.514, 0.0], [4.014, 4.257, 0.0], [6.021, 2.838, 0.0], [4.014, 9.934, 0.0], [2.007, 8.514, 0.0], [0.0, 4.257, 0.0], [2.007, 2.838, 0.0], [0.0, 9.934, 0.0], [0.0, 0.0, 2.007], [6.021, 7.095, 2.007], [0.0, 5.676, 2.007], [6.021, 1.419, 2.007], [4.014, 0.0, 2.007], [2.007, 7.095, 2.007], [4.014, 5.676, 2.007], [2.007, 1.419, 2.007], [2.007, 2.838, 4.014], [0.0, 9.934, 4.014], [2.007, 8.514, 4.014], [0.0, 4.257, 4.014], [6.021, 2.838, 4.014], [4.014, 9.934, 4.014], [6.021, 8.514, 4.014], [4.014, 4.257, 4.014], [4.014, 5.676, 6.021], [2.007, 1.419, 6.021], [4.014, 0.0, 6.021], [2.007, 7.095, 6.021], [0.0, 5.676, 6.021], [6.021, 1.419, 6.021], [0.0, 0.0, 6.021], [6.021, 7.095, 6.021], [4.012, 4.175, 7.966], [-0.002, 4.175, 7.966], [-0.002, 9.995, 8.054], [4.012, 9.995, 8.054], [2.005, 8.578, 8.002], [6.019, 8.578, 8.002], [6.019, 2.763, 8.088], [2.005, 2.763, 8.088], [-0.004, 5.715, 9.834], [4.01, 5.715, 9.834], [6.017, 7.074, 9.915], [2.003, 7.074, 9.915], [-0.003, 11.323, 10.145], [4.01, 11.323, 10.145], [6.017, 1.41, 10.22], [2.003, 1.41, 10.22], [-0.004, 4.512, 11.892], [4.009, 4.512, 11.892], [-0.005, 9.754, 12.021], [4.009, 9.754, 12.021], [6.016, 8.353, 11.995], [2.002, 8.353, 11.995], [6.016, 3.177, 11.999], [2.002, 3.177, 11.999], [2.002, 7.178, 14.318], [6.016, 7.178, 14.318], [-0.005, 5.238, 14.502], [4.009, 5.238, 14.502], [2.002, 3.238, 14.572], [6.015, 3.238, 14.572], [4.008, 9.147, 14.639], [8.022, 9.147, 14.639], [6.015, 10.977, 14.758], [2.002, 10.977, 14.758], [-0.006, 1.378, 14.852], [4.008, 1.378, 14.852], [2.002, 7.162, 17.299], [6.015, 7.162, 17.299], [-0.005, 5.269, 17.269], [4.008, 5.269, 17.269], [6.015, 3.371, 17.349], [2.002, 3.371, 17.349], [-0.005, 9.016, 17.389], [4.008, 9.016, 17.389], [6.015, 10.904, 17.436], [2.002, 10.904, 17.436], [8.022, 1.48, 17.456], [4.008, 1.48, 17.456], [-0.005, 5.264, 20.077], [-0.005, 1.469, 20.13], [-0.005, 9.03, 20.134], [4.009, 5.264, 20.077], [4.009, 1.469, 20.13], [4.009, 9.03, 20.134], [6.016, 7.142, 20.074], [6.016, 3.377, 20.068], [6.016, 10.92, 20.147], [2.002, 7.142, 20.074], [2.002, 3.377, 20.068], [2.002, 10.92, 20.147], [6.016, 3.367, 22.789], [6.016, 10.921, 22.857], [6.016, 7.148, 22.848], [2.002, 3.367, 22.789], [2.002, 10.921, 22.857], [2.002, 7.148, 22.849], [4.009, 5.268, 22.826], [4.009, 1.47, 22.823], [4.009, 9.025, 22.895], [-0.005, 5.268, 22.826], [-0.005, 1.47, 22.823], [-0.005, 9.025, 22.895]]}}], "run_times": ["structure search with the learned potential PET-MAD, 5 runs (80 to 176 atoms): 264 to 760 s each on 16 vCPUs (AMD EPYC, Intel Xeon).", "r²SCAN relaxation in our DFT code, 2 runs (80 to 176 atoms): 47 to 418 s each on 16 vCPUs (AMD EPYC).", "r²SCAN single point in our DFT code (80 atoms): 208 s on 16 vCPUs (AMD EPYC).", "r²SCAN single point in our DFT code (176 atoms): 75 s on 60 vCPUs (AMD EPYC)."]}